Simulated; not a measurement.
{"formula": "Ca2AgZnF8", "space_group": "P-1", "property": "band gap", "method": {"name": "HSE06, without phonons or spin–orbit coupling", "program": "dft", "known_error": "We have no test on such magnets, and in our tests on 44 magnetic insulators of 3d metals HSE06 missed the measured gap by 0.7 eV on average."}, "notes": ["The least direct gap is taken within one spin.", "Coordinates of k are in the reciprocal axes of the conventional cell.", "The remaining notes are on the crystal's structure and ground state.", "r²SCAN can choose the wrong magnetic order, or give one to a crystal that really has none."], "caution": "The crystal's structure or ground state is in some doubt; see the notes after the results.", "structure": {"cell": {"a": 3.898, "b": 5.313, "c": 7.666, "alpha": 83.89, "beta": 89.34, "gamma": 83.41}, "sites": [["Ag", "1a", 0, 0, 0], ["Ca", "2i", 0.4995, 0.497, 0.2573], ["Zn", "1b", 0, 0, 0.5], ["F", "2i", 0.0469, 0.2468, 0.2914], ["F", "2i", 0.0508, 0.2421, 0.764], ["F", "2i", 0.4315, 0.7643, 0.4766], ["F", "2i", 0.4462, 0.7456, 0.9798]], "relaxed_in": "r²SCAN", "starting_structure": "a calculated one from the Alexandria database"}, "values": {"band_gap_eV": 3.04, "gap_type": "between opposite spins", "valence_top_at": "zone-boundary point k = (0.5, 0, 0)", "conduction_bottom_at": "zone-boundary point k = (0.5, 0.5, 0.5)", "least_direct_gap_eV": 3.37, "least_direct_gap_at": "Γ", "sizes_of_the_largest_moments_within_atomic_spheres_μB": {"Ag": 0.63}}, "ground_state": {"method": "r²SCAN", "program": "dft", "energy_above_hull_meV_per_atom": 54, "band_gap_eV": 1.3, "magnetic_order": "ferromagnetic", "kind_of_order_is_decided_in_this_method": false}, "notes_on_the_results": {"notes": ["The valence top is in the majority spin, and the conduction bottom in the other.", "The remaining notes are on the crystal's structure and ground state.", "The magnetic order is undecided, since the lowest states are too close to rank with confidence.", "The gap depends on the order: in r²SCAN and on the same k-points, another state, with opposed spins and no net moment, has a gap that is 0.09 eV wider."]}, "run_times": {"this_property": ["HSE06 single point with band energies (12 atoms, 64 k-points, bands at 1 k-point, spin-polarised): 37 s on 16 vCPUs (AMD EPYC)."]}}